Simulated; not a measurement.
{"formula": "C16H12B2Mn2O6", "space_group": "P2_1/c", "property": "band gap", "method": {"name": "HSE06, without phonons or spin–orbit coupling, but for the values that name the coupling", "program": "dft", "known_error": "In our tests on crystals of molecules or rare-gas atoms, HSE06's gap was 2 to 4.6 eV narrower than our G₀W₀'s and 3.8 narrower than one measured band gap, though 0.3 above one edge of absorption."}, "values": {"band_gap_eV": 4.36, "gap_type": "direct", "valence_top_at": "Γ", "conduction_bottom_at": "Γ", "least_direct_gap_eV": 4.36, "band_gap_with_spin_orbit_eV": 4.35}, "structure": {"cell": {"a": 6.522, "b": 10.887, "c": 11.475, "beta": 98.07}, "sites": [["Mn", "4e", 0.2273, 0.2128, 0.0642], ["H", "4e", 0.0683, 0.198, 0.3328], ["H", "4e", 0.1026, 0.6916, 0.8146], ["H", "4e", 0.2057, 0.7158, 0.5339], ["H", "4e", 0.2379, 0.0549, 0.6868], ["H", "4e", 0.4189, 0.5761, 0.9956], ["H", "4e", 0.4112, 0.0289, 0.3486], ["B", "4e", 0.401, 0.0357, 0.4512], ["C", "4e", -0.021, 0.176, 0.6114], ["C", "4e", 0.0671, 0.1783, 0.4249], ["C", "4e", 0.0773, 0.7238, 1.0048], ["C", "4e", 0.1346, 0.0758, 0.1215], ["C", "4e", 0.1581, 0.1029, 0.6113], ["C", "4e", 0.2165, 0.103, 0.4955], ["C", "4e", 0.3495, 0.1312, 0.9595], ["C", "4e", 0.4548, 0.2118, 0.1687], ["O", "4e", 0.0699, 0.5124, 0.6587], ["O", "4e", 0.3962, 0.7117, 0.2637], ["O", "4e", 0.4283, 0.0795, 0.8899]], "relaxed_in": "r²SCAN+rVV10", "starting_structure": "a measured one from the Crystallography Open Database"}, "ground_state": {"method": "r²SCAN+rVV10", "program": "dft", "energy_above_hull_meV_per_atom": 437, "band_gap_eV": 3.35, "magnetic_order": "none"}, "notes_on_the_results": {"notes": ["The gap with spin–orbit coupling is HSE06's, less the 0.01 eV that the coupling takes from the gap in r²SCAN on this structure.", "The remaining notes are on the crystal's structure and ground state.", "Its volume ends 9% smaller and its cell's c ends 6% shorter than in the measured structure from which it began. The calculation leaves out thermal and zero-point expansion."]}, "run_times": {"this_property": ["HSE06 single point with band energies (76 atoms, 12 k-points, bands at 7 k-points): 87 s on 32 vCPUs (Intel Xeon).", "r²SCAN single point, 2 runs (76 atoms): 12 s (16 k-points) and 18 s (54 k-points) on 16 vCPUs (Intel Xeon).", "r²SCAN single point with band energies, 2 runs (76 atoms, 16 k-points): 31 s (bands at 60 k-points) and 33 s (bands at 28 k-points) on 16 vCPUs (Intel Xeon).", "r²SCAN+SOC single point with band energies (76 atoms, 16 k-points, with a search for the band edges over many further k-points): 76 s on 16 vCPUs (Intel Xeon).", "Together these used 92 vCPU-minutes.", "Of these, the runs added for a study of the band edges with spin–orbit coupling (methods run: r²SCAN, r²SCAN+SOC) used 45 vCPU-minutes.", "A calculation may also rest on runs that weren't added for it."]}}